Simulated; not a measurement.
{"material": "amorphous SiO₂/largely crystalline HfO₂ with an oxide layer of 50% Nd and 50% Sc", "family": "dipole layers between amorphous silica and largely crystalline hafnia", "design": {"dopant": "Sc", "codopant": "Nd", "share": 50}, "added_cations_1e14_per_cm2": {"Nd": 3.63, "Sc": 3.63}, "method": "Learned potentials made this structure. NEP89 quenched the two films, and PET-MAD relaxed them, and then, with every mass set to 25 u, melted the middle of the stack at 5000 K, held it at 3200 K for 4.5 ps, cooled it to 1400 K in 9 ps and then to 100 K, and relaxed it. r²SCAN in our DFT code at 500 eV (PAW, Γ point, dipole correction) then relaxed it for up to 12 steps, towards 0.12 eV/Å. Atoms tagged 0 stayed where the potentials put them, and those tagged 2 moved as one body. The undoped stacks' and crystalline oxides' values were calculated beforehand in our DFT code, with the same PAW files. A threshold shift is the vacuum step of a blank, which is the same stack with a layer of HfO₂, less this stack's. The learned potential is poor for open 4f shells, so it melted La in place of Nd, and only the DFT relaxation tells the two apart. There Nd is trivalent, with its 4f electrons held in the core, so their levels are left out of the gap.", "check_against_measurements": "This method missed its check: for six elements, differences between mean shifts were 0.32 V off, where 0.25 was allowed and predicting no change gives 0.44. That supports a large change's direction, and not its size. The other quantities are unchecked. No measured shift was compared for Nd. Measured with Sc alone, in other stacks: −0.05 V for a whole film of its oxide, with fixed charge taken out (Adachi et al., ECS Transactions 11(4), 157, 2007).", "limits": "There is no silicon channel, gate metal or fixed charge, and the layer was put at the interface by hand. The potentials have no explicit long-range electrostatics. PET-MAD's energies favour large dipoles more than r²SCAN's do, so it probably exaggerates differences between layers. The slab's free faces can set its gap. The melt's height is fixed by an assumed volume for each oxide, which the added thickness mostly repeats.", "note": "This is one small glass. Its step scatters from glass to glass by 0.6 to 1.2 V, depending on the layer, so only the mean of many is a prediction. A state's shares are as our DFT code divides it among the atoms, and another division would give other shares.", "caution": "Some of these results are doubtful; see the notes after them.", "zero_of_the_shifts": "The blank only adds HfO₂ to HfO₂, which should shift nothing, yet its vacuum step lies 0.26 ± 0.05 V from that of the stack with no layer, for an unknown cause. So the zero of these shifts is unsure by about that much, and those from the blank were mostly more negative than the measured ones.", "threshold_shift_of_all_cells_V": {"mean": -0.433, "standard_error": 0.063, "cells": 128, "mean_from_the_stack_with_no_layer": -0.168}, "r2SCAN": {"vacuum_step_hafnia_less_silica_eV": -2.463, "slab_gap_eV": 3.57, "highest_filled_state_shares": {"O": 0.95, "Si": 0.03, "Hf": 0.0, "Sc": 0.01, "Nd": 0.0}, "lowest_empty_state_shares": {"O": 0.4, "Si": 0.0, "Hf": 0.6, "Sc": 0.0, "Nd": 0.0}, "threshold_shift_V": 0.687, "largest_force_left_eV_per_angstrom": 0.081, "dopants": {"Nd": {"effective_coordination_number": 5.19, "oxygen_bond_angstrom": 2.389, "share_of_its_oxygens_on_Si": 0.56, "share_of_its_oxygens_on_Hf": 0.39}, "Sc": {"effective_coordination_number": 4.5, "oxygen_bond_angstrom": 2.04, "share_of_its_oxygens_on_Si": 0.56, "share_of_its_oxygens_on_Hf": 0.5}}, "Si_O_Si_bridges": 40, "oxygens_on_one_Si": 16, "O_O_bonds": 0}, "structure_from_the_learned_potentials": {"cell_angstrom": [10.5, 10.5, 30.0], "elements": "O O Si O Si Si Si O O O O Si O O O O O O O Si O Si O Si O Si Si O O Si O Si O O O O O Si O O Si O Si Si O O Si O O O O Si Si O O O Si O Si O O O O O O O O Si O Si Si O O O O O Hf O O Hf Hf Hf O O Hf O O O O O Hf O O Hf Hf Hf Hf O O O O O Hf O Hf O O O Hf O O O O O O O Hf Hf Hf Hf Hf O Hf Hf O O O O O O Hf O O Hf O O O Hf O O Hf O O O Sc O O O O O Nd O O Sc Sc O Nd O O Nd Nd Sc O O", "tags": "10101110010010010110101010010010010000111011101000000100111001110110001011212111111121122221121212111121122121122222111111212111111121111221111111111111111111111111", "positions_angstrom": [[3.636, 1.131, 10.156], [4.858, 1.587, 7.885], [4.799, 6.627, 9.76], [4.294, 5.002, 6.963], [9.234, 1.4, 11.277], [1.594, 2.382, 12.295], [1.296, 3.782, 15.061], [9.667, 4.363, 6.367], [8.791, 8.791, 8.511], [9.227, 0.442, 9.995], [9.619, 6.216, 8.031], [8.195, 3.984, 6.988], [6.242, 6.001, 13.613], [8.882, 0.385, 5.416], [7.023, 5.058, 6.632], [8.56, 2.842, 11.024], [2.601, 3.229, 6.152], [0.307, 1.599, 11.696], [7.396, 5.154, 10.867], [2.325, 1.642, 6.252], [4.809, 2.523, 17.106], [7.65, 1.052, 6.262], [1.824, 7.859, 19.601], [9.894, 7.629, 8.767], [6.134, 9.587, 16.516], [5.708, 5.776, 7.22], [1.197, 8.036, 6.491], [1.109, 6.579, 12.252], [0.794, 8.129, 8.089], [0.125, 5.529, 6.937], [5.423, 7.474, 10.938], [8.999, 10.402, 8.516], [2.305, 1.253, 7.855], [3.813, 5.065, 12.994], [0.942, 1.291, 5.51], [7.701, 0.554, 7.814], [5.988, 5.991, 8.808], [3.509, 1.893, 8.762], [4.687, 3.1, 11.476], [8.981, 6.439, 12.614], [5.073, 4.939, 14.088], [0.524, 9.231, 5.639], [6.851, 10.472, 12.769], [4.684, 9.719, 15.735], [1.053, 3.065, 13.646], [8.339, 3.732, 8.585], [3.617, 4.337, 11.5], [3.242, 3.494, 8.772], [4.696, 9.592, 7.328], [5.389, 7.23, 6.558], [7.774, 2.646, 6.209], [4.857, 0.524, 6.627], [4.173, 8.086, 7.236], [9.974, 4.935, 10.636], [3.883, 7.493, 8.73], [3.593, 0.827, 5.643], [8.53, 4.248, 10.178], [1.185, 0.721, 15.881], [10.199, 6.337, 11.517], [1.544, 5.079, 7.597], [6.196, 0.616, 5.728], [8.254, 0.736, 12.376], [2.149, 3.637, 11.403], [9.954, 7.492, 10.367], [0.556, 6.672, 5.87], [5.533, 0.598, 11.963], [3.844, 5.473, 10.407], [10.387, 0.167, 5.996], [2.803, 8.039, 6.375], [2.924, 4.26, 7.367], [4.261, 1.521, 11.603], [10.269, 0.291, 7.606], [5.07, 2.764, 21.126], [8.509, 0.958, 21.719], [6.121, 4.466, 22.76], [1.643, 10.11, 18.238], [1.846, 6.212, 23.737], [5.075, 6.209, 21.144], [1.74, 5.328, 18.008], [1.536, 5.899, 19.935], [5.528, 6.497, 19.08], [0.047, 9.693, 16.611], [2.919, 1.44, 12.564], [8.498, 7.919, 21.718], [9.531, 0.963, 23.515], [2.479, 2.597, 18.315], [2.097, 0.949, 20.642], [6.119, 0.965, 22.767], [8.317, 2.713, 23.862], [3.176, 7.964, 23.698], [7.009, 6.218, 22.142], [6.928, 1.044, 18.314], [9.548, 9.138, 15.057], [1.846, 9.709, 23.74], [4.116, 7.983, 21.884], [7.009, 2.714, 22.142], [8.638, 0.869, 19.526], [8.315, 6.207, 23.857], [3.024, 4.462, 20.061], [9.791, 9.666, 19.969], [7.468, 2.79, 20.077], [3.894, 9.771, 17.256], [9.533, 4.464, 23.502], [10.073, 2.366, 19.557], [1.585, 2.784, 20.05], [3.172, 0.961, 23.688], [0.094, 2.705, 22.799], [6.834, 7.834, 18.335], [7.009, 9.715, 22.145], [8.452, 4.444, 21.824], [2.626, 6.27, 21.832], [8.314, 9.709, 23.868], [0.094, 6.211, 22.801], [0.093, 9.709, 22.81], [6.118, 7.965, 22.769], [0.806, 4.458, 24.575], [4.052, 4.479, 21.869], [4.024, 0.987, 21.706], [3.598, 4.481, 17.299], [9.064, 4.38, 19.838], [2.768, 1.194, 16.851], [10.347, 3.659, 15.771], [9.531, 7.964, 23.511], [8.601, 7.901, 19.477], [3.174, 4.465, 23.687], [4.571, 8.282, 19.601], [2.682, 2.844, 21.92], [2.499, 9.37, 21.817], [4.175, 0.714, 15.319], [9.437, 8.235, 17.698], [5.745, 9.723, 18.57], [4.973, 9.752, 21.66], [0.806, 0.964, 24.584], [5.642, 2.464, 18.988], [7.442, 6.065, 20.085], [8.814, 4.238, 17.909], [7.777, 2.642, 15.6], [1.845, 2.71, 23.735], [0.805, 7.958, 24.582], [7.252, 9.682, 20.073], [1.252, 9.713, 20.136], [9.958, 6.301, 19.449], [8.438, 6.04, 15.414], [0.456, 4.387, 20.673], [7.027, 6.895, 11.874], [2.55, 3.166, 15.878], [4.384, 5.211, 15.523], [4.665, 0.774, 19.563], [4.007, 6.519, 17.738], [1.452, 5.396, 15.034], [2.433, 7.117, 14.0], [6.584, 0.285, 14.324], [5.3, 4.493, 18.618], [5.946, 1.95, 15.323], [9.178, 2.546, 16.885], [4.259, 8.49, 14.837], [10.231, 6.077, 16.798], [5.816, 3.501, 14.057], [9.406, 0.629, 17.623], [7.58, 8.217, 15.02], [8.248, 4.4, 13.959], [2.754, 8.147, 17.783], [1.44, 8.032, 16.309], [7.102, 8.868, 12.667]]}, "structure_after_r2SCAN": {"cell_angstrom": [10.5, 10.5, 30.0], "elements": "O O Si O Si Si Si O O O O Si O O O O O O O Si O Si O Si O Si Si O O Si O Si O O O O O Si O O Si O Si Si O O Si O O O O Si Si O O O Si O Si O O O O O O O O Si O Si Si O O O O O Hf O O Hf Hf Hf O O Hf O O O O O Hf O O Hf Hf Hf Hf O O O O O Hf O Hf O O O Hf O O O O O O O Hf Hf Hf Hf Hf O Hf Hf O O O O O O Hf O O Hf O O O Hf O O Hf O O O Sc O O O O O Nd O O Sc Sc O Nd O O Nd Nd Sc O O", "tags": "10101110010010010110101010010010010000111011101000000100111001110110001011212111111121122221121212111121122121122222111111212111111121111221111111111111111111111111", "positions_angstrom": [[3.669, 1.13, 10.153], [4.858, 1.587, 7.885], [4.802, 6.624, 9.754], [4.294, 5.002, 6.963], [9.275, 1.372, 11.288], [1.653, 2.336, 12.282], [1.327, 3.722, 15.064], [9.667, 4.363, 6.367], [8.791, 8.791, 8.511], [9.251, 0.432, 9.996], [9.619, 6.216, 8.031], [8.195, 3.984, 6.988], [6.283, 5.959, 13.645], [8.882, 0.385, 5.416], [7.023, 5.058, 6.632], [8.616, 2.819, 11.042], [2.601, 3.229, 6.152], [0.351, 1.552, 11.717], [7.395, 5.106, 10.855], [2.325, 1.642, 6.252], [4.837, 2.406, 17.096], [7.65, 1.052, 6.262], [1.87, 7.715, 19.59], [9.894, 7.629, 8.767], [6.158, 9.337, 16.455], [5.708, 5.776, 7.22], [1.197, 8.036, 6.491], [1.104, 6.534, 12.255], [0.794, 8.129, 8.089], [0.125, 5.529, 6.937], [5.454, 7.453, 10.933], [8.999, 10.402, 8.516], [2.305, 1.253, 7.855], [3.844, 5.049, 13.004], [0.942, 1.291, 5.51], [7.701, 0.554, 7.814], [5.988, 5.991, 8.808], [3.509, 1.893, 8.762], [4.726, 3.092, 11.479], [8.985, 6.349, 12.624], [5.105, 4.891, 14.09], [0.524, 9.231, 5.639], [6.896, 10.432, 12.774], [4.701, 9.571, 15.712], [1.155, 3.018, 13.645], [8.339, 3.732, 8.585], [3.644, 4.32, 11.494], [3.242, 3.494, 8.772], [4.696, 9.592, 7.328], [5.389, 7.23, 6.558], [7.774, 2.646, 6.209], [4.857, 0.524, 6.627], [4.173, 8.086, 7.236], [9.986, 4.918, 10.608], [3.883, 7.493, 8.73], [3.593, 0.827, 5.643], [8.547, 4.214, 10.176], [1.167, 0.655, 15.934], [10.2, 6.3, 11.51], [1.544, 5.079, 7.597], [6.196, 0.616, 5.728], [8.295, 0.698, 12.385], [2.186, 3.603, 11.397], [9.936, 7.472, 10.376], [0.556, 6.672, 5.87], [5.588, 0.576, 11.959], [3.856, 5.467, 10.413], [10.387, 0.167, 5.996], [2.803, 8.039, 6.375], [2.924, 4.26, 7.367], [4.318, 1.504, 11.59], [10.269, 0.291, 7.606], [5.112, 2.598, 21.127], [8.558, 0.803, 21.716], [6.174, 4.302, 22.751], [1.701, 9.975, 18.235], [1.9, 6.048, 23.728], [5.126, 6.043, 21.149], [1.761, 5.168, 18.014], [1.579, 5.752, 19.926], [5.57, 6.338, 19.088], [0.049, 9.567, 16.586], [2.982, 1.404, 12.56], [8.56, 7.756, 21.708], [9.585, 0.8, 23.505], [2.566, 2.432, 18.365], [2.113, 0.795, 20.656], [6.173, 0.802, 22.758], [8.371, 2.549, 23.852], [3.229, 7.8, 23.689], [7.062, 6.054, 22.132], [6.915, 0.862, 18.288], [9.531, 9.138, 15.043], [1.9, 9.546, 23.731], [4.169, 7.829, 21.871], [7.063, 2.551, 22.133], [8.662, 0.723, 19.502], [8.369, 6.044, 23.848], [3.063, 4.316, 20.065], [9.829, 9.524, 19.959], [7.498, 2.626, 20.054], [3.942, 9.613, 17.251], [9.587, 4.3, 23.492], [10.117, 2.202, 19.591], [1.618, 2.635, 20.067], [3.225, 0.798, 23.678], [0.148, 2.542, 22.789], [6.877, 7.682, 18.348], [7.063, 9.552, 22.136], [8.503, 4.269, 21.819], [2.669, 6.114, 21.831], [8.368, 9.546, 23.858], [0.147, 6.047, 22.792], [0.147, 9.546, 22.801], [6.172, 7.802, 22.759], [0.86, 4.295, 24.565], [4.1, 4.316, 21.86], [4.06, 0.814, 21.684], [3.634, 4.353, 17.3], [9.123, 4.229, 19.83], [2.791, 1.056, 16.869], [10.321, 3.633, 15.666], [9.585, 7.8, 23.501], [8.653, 7.757, 19.458], [3.227, 4.302, 23.677], [4.627, 8.129, 19.629], [2.73, 2.689, 21.92], [2.55, 9.214, 21.807], [4.209, 0.586, 15.348], [9.5, 8.087, 17.695], [5.78, 9.546, 18.536], [5.024, 9.593, 21.69], [0.86, 0.8, 24.574], [5.651, 2.294, 18.978], [7.495, 5.896, 20.087], [8.956, 4.087, 17.897], [7.785, 2.598, 15.629], [1.899, 2.547, 23.726], [0.858, 7.794, 24.573], [7.29, 9.533, 20.067], [1.292, 9.564, 20.118], [10.006, 6.156, 19.437], [8.464, 6.03, 15.471], [0.496, 4.25, 20.69], [7.046, 6.832, 11.848], [2.529, 3.064, 15.933], [4.422, 5.095, 15.538], [4.684, 0.596, 19.567], [4.032, 6.384, 17.772], [1.515, 5.328, 15.105], [2.416, 7.032, 13.999], [6.613, 0.232, 14.331], [5.342, 4.343, 18.634], [5.969, 1.884, 15.313], [9.263, 2.418, 16.812], [4.218, 8.377, 14.797], [10.275, 5.948, 16.818], [5.869, 3.463, 14.049], [9.416, 0.508, 17.622], [7.604, 8.127, 14.935], [8.208, 4.398, 14.032], [2.766, 8.002, 17.747], [1.444, 7.916, 16.27], [7.136, 8.82, 12.684]]}, "notes_on_the_results": {"known_limit": "Where our DFT code holds a lanthanide's 4f shell in the core, it uses pslibrary's PAW files with an added f projector. That projector was set by agreement with VASP, so a repeat in VASP isn't wholly independent. "}, "run_times": ["melt and quench of 2 cells with the learned potential PET-MAD, 64 runs (164 atoms): 2,202 to 6,378 s each on 4 vCPUs (AMD EPYC, Intel Xeon).", "r²SCAN relaxation in our DFT code, 128 runs (164 atoms): 132 to 704 s each on 16 vCPUs (AMD EPYC, Intel Xeon).", "HSE06 single point in our DFT code, 4 runs (164 atoms): 435 to 778 s each on 16 vCPUs (AMD EPYC)."]}